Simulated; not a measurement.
{"formula": "Hf2Ga3Al", "space_group": "Cmmm", "property": "relaxed structure and formation energy", "method": {"name": "r²SCAN", "program": "dft", "known_error": "On alloys and other crystals with few anions or none in our tests, it missed measured formation enthalpies by 0.05 eV per atom and volumes by 1.5% on average. Its competing phases and elements may have used any of our builds. Put on one zero, their energies agreed within 0.13 meV per atom in nine of ten, but about one magnetic run in fifty ended in another state."}, "notes": ["A learned potential took the relaxation's first steps, and DFT finished it. No distortion of lower symmetry was looked for, except any that an order of spins or orbitals brings, so the crystal may be unstable against one.", "The values with spin–orbit coupling rest on a further run, with no atom moved. All the others leave it out.", "The hull is built from a list of measured and predicted phases of these elements, in the same method. Most of those were relaxed by a learned potential and then loosely by DFT, which in a few left the potential's cell as it was.", "In our tests the cohesive energies of 22 transition metals missed by 0.4 eV per atom on average, and a compound carries its elements' errors in proportion.", "The states at the Fermi level are averaged over about 0.1 eV.", "A label such as Ga1 counts that element's sites, in the structure's order.", "The formation energy is relative to hcp Hf, α-Ga and fcc Al.", "Our list of phases has no other structure of this formula, so none was compared."], "structure": {"cell": {"a": 3.916, "b": 12.775, "c": 4.129}, "sites": [["Hf", "4i", 0, 0.3477, 0], ["Ga", "2a", 0, 0, 0], ["Ga", "4j", 0, 0.1757, 0.5], ["Al", "2c", 0.5, 0, 0.5]], "relaxed_in": "r²SCAN", "before_relaxation": {"source": "a calculated one from the Alexandria database", "space_group": "Cmmm", "cell": {"a": 3.956, "b": 12.875, "c": 4.147}, "sites": [["Hf", "4i", 0, 0.3476, 0], ["Ga", "2a", 0, 0, 0], ["Ga", "4j", 0, 0.1754, 0.5], ["Al", "2c", 0.5, 0, 0.5]]}}, "values": {"formation_energy_eV_per_atom": -0.485, "energy_above_hull_meV_per_atom": 26, "cohesive_energy_eV_per_atom": 4.62, "band_gap_eV": 0.0, "states_at_fermi_level_per_eV_per_atom": 0.29, "unenhanced_sommerfeld_coefficient_mJ_per_K2_per_mol_of_atoms": 0.68, "density_g_per_cm3": 9.54, "volume_Å3_per_atom": 17.21, "magnetic_order": "none", "formation_energy_with_spin_orbit_eV_per_atom": -0.485, "band_gap_with_spin_orbit_eV": 0.0, "states_at_fermi_level_with_spin_orbit_per_eV_per_atom": 0.3, "dimensions_of_bonding": 3, "is_polar": false, "nearest_neighbours_Å": {"Ga–Ga": 2.73, "Hf–Ga": 2.76, "Hf–Al": 2.84}, "neighbours": {"Hf": "8 Ga (2 at 2.76, 4 at 2.86 and 2 at 3.02 Å), 2 Al at 2.84 Å and 2 Hf at 3.17 Å [cuboctahedron]", "Ga1": "4 Hf at 2.76 Å, 4 Al at 2.85 Å and 4 Ga at 3.05 Å [cuboctahedron]", "Ga2": "4 Ga (2 at 2.73 and 2 at 3.05 Å), 6 Hf (4 at 2.86 and 2 at 3.02 Å) and 2 Al at 2.98 Å [cuboctahedron]", "Al": "4 Hf at 2.84 Å and 8 Ga (4 at 2.85 and 4 at 2.98 Å) [cuboctahedron]"}, "shortest_distances_of_other_pairs_Å": {"Al–Al": 3.92}, "lowest_mixture_of_other_formulas": [{"formula": "HfGa2Al", "space_group": "I-4m2", "share_of_atoms": 0.444, "formation_energy_eV_per_atom": -0.445, "structure_is_by_analogy": true}, {"formula": "Hf2Ga3", "space_group": "Fdd2", "share_of_atoms": 0.278, "formation_energy_eV_per_atom": -0.561, "structure_is_from": "the Materials Project"}, {"formula": "Hf2Ga2Al", "space_group": "Fdd2", "share_of_atoms": 0.278, "formation_energy_eV_per_atom": -0.566, "structure_is_from": "OQMD"}], "energy_above_that_mixture_meV_per_atom": 26}, "notes_on_the_results": {"notes": ["The relaxed crystal is itself among the listed phases, one from Alexandria.", "No lower state came from starting with parallel spins.", "Its electrons could fill whole bands, but these overlap the next by at least 1.63 eV."]}, "run_times": {"relaxation_and_ground_state": ["The learned potential PET-MAD, first guess at the structure, which DFT may not use (6 atoms): 13 s on 4 vCPUs (Intel Xeon).", "r²SCAN single point, 5 runs (6 atoms): from 7 s to 20 s (both of those: 288 k-points, spin-polarised, light settings) on 4 vCPUs, summing to 53 s.", "r²SCAN relaxation, 2 runs (6 atoms): 14 s (864 k-points, 4 steps) and 23 s (400 k-points, 6 steps) on 4 vCPUs.", "r²SCAN single point with band energies (6 atoms, 400 k-points, bands at 352 k-points): 20 s on 4 vCPUs (Intel Xeon 6975P-C).", "r²SCAN single point with density of states (6 atoms, 300 k-points, 2,400-point k-mesh for the density of states): 16 s on 4 vCPUs (Intel Xeon 6975P-C).", "r²SCAN+SOC single point with density of states (6 atoms, 300 k-points, 2,400-point k-mesh for the density of states): 2.4 min on 4 vCPUs (Intel Xeon Platinum 8124M).", "Together these used 19 vCPU-minutes."]}}